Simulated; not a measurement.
{"formula": "YAuO2", "space_group": "R-3m", "property": "Seebeck coefficient against doping and temperature", "of": {"carriers": "electrons"}, "method": {"name": "Boltzmann equation at a constant relaxation time, on r²SCAN's bands with spin–orbit coupling", "program": "The DFT code and BoltzTraP2 26.3.1", "known_error": "In our only tests with gaps over 1 eV in r²SCAN, on three oxides and TiCoSb, whose gaps reach 2.2 eV, it fell short of all 14 measured coefficients, typically by a third."}, "notes": ["BoltzTraP2 interpolated the bands from 486 k-points that symmetry leaves distinct, and misses further points near the edges by about 1 meV.", "Each mass is that of one parabolic band with as many electrons and the same conductivity or Seebeck coefficient.", "The values without an axis are for grains of all orientations side by side.", "While one sign of carrier conducts, the coefficient depends on how the relaxation time changes with energy, and not on its length. The second set of values has scattering in proportion to the density of states, which in doped crystals missed measurements by more, nearly always falling short, and sometimes had the wrong sign.", "The highest power factor is sought among the dopings of 10¹⁷ to 10²¹ per cm³ that give the coefficient the carriers' own sign, and leave the Fermi level within 0.5 eV of the gap.", "Doping only moves the Fermi level in the static crystal's bands, which is crude at 10²¹ per cm³. Phonon drag and polarons are left out, and whether the crystal can be so doped or so heated isn't calculated.", "The remaining notes are on the crystal's structure and ground state.", "In our tests on compounds of Rh, Ir, Pd, Pt or Au with oxygen or a halogen, the gap in r²SCAN was typically 30 to 50% narrower than HSE06's, which may itself be too wide.", "With spin–orbit coupling a gap in r²SCAN is usually too narrow, so it needn't be nearer the real one than the gap without."], "values": {"net_doping_per_cm3": [1e+18, 1e+19, 1e+20, 1e+21], "seebeck_coefficient_microvolt_per_K": {"300 K": [-503, -308, -131, -34], "600 K": [-595, -397, -208, -70], "900 K": [-652, -454, -260, -104]}, "seebeck_coefficient_with_scattering_by_density_of_states_microvolt_per_K": {"300 K": [-452, -258, -93, -8], "600 K": [-541, -344, -158, -20], "900 K": [-591, -393, -201, -39]}, "seebeck_coefficient_by_axis_microvolt_per_K": {"a": {"300 K": [-503, -307, -130, -34], "600 K": [-594, -396, -207, -68], "900 K": [-650, -452, -259, -102]}, "c": {"300 K": [-506, -310, -134, -38], "600 K": [-600, -402, -213, -79], "900 K": [-660, -462, -270, -117]}}, "conductivity_over_relaxation_time_1e18_per_ohm_m_s": {"300 K": [0.067, 0.67, 6.4, 51], "600 K": [0.062, 0.62, 6.1, 49], "900 K": [0.057, 0.57, 5.6, 46]}, "conductivity_over_relaxation_time_by_axis_1e18_per_ohm_m_s": {"a": {"300 K": [0.085, 0.84, 8.1, 63], "600 K": [0.078, 0.78, 7.6, 61], "900 K": [0.071, 0.71, 7.0, 56]}, "c": {"300 K": [0.032, 0.32, 3.1, 27], "600 K": [0.03, 0.3, 3.0, 26], "900 K": [0.029, 0.29, 2.8, 25]}}, "fermi_level_above_the_conduction_band_bottom_eV": {"300 K": [-0.09, -0.03, 0.06, 0.29], "600 K": [-0.23, -0.11, 0.03, 0.28], "900 K": [-0.4, -0.22, -0.03, 0.25]}, "conductivity_mass_in_electron_masses": {"300 K": [0.42, 0.42, 0.44, 0.55], "600 K": [0.45, 0.45, 0.47, 0.57], "900 K": [0.49, 0.49, 0.5, 0.61]}, "seebeck_mass_in_electron_masses": {"300 K": [1.1, 1.1, 1.1, 1.2], "600 K": [1.1, 1.1, 1.1, 1.2], "900 K": [1.1, 1.1, 1.1, 1.3]}, "highest_power_factor_over_relaxation_time_1e10_W_per_m_K2_s": {"300 K": 11, "600 K": 29, "900 K": 52}, "doping_at_that_power_factor_per_cm3": {"300 K": 9e+19, "600 K": 3e+20, "900 K": 5e+20}, "seebeck_coefficient_at_that_power_factor_microvolt_per_K": {"300 K": -136, "600 K": -139, "900 K": -138}, "gap_of_these_bands_eV": 2.72}, "structure": {"cell": {"a": 3.556, "c": 18.08}, "sites": [["Y", "3a", 0, 0, 0], ["Au", "3b", 0, 0, 0.5], ["O", "6c", 0, 0, 0.3883]], "relaxed_in": "r²SCAN", "starting_structure": "a calculated one from the Alexandria database"}, "ground_state": {"method": "r²SCAN", "program": "dft", "energy_above_hull_meV_per_atom": 60, "magnetic_order": "none"}, "notes_on_the_results": {"notes": ["The bands have a gap of 2.72 eV, against a gap of 3.02 eV without spin–orbit coupling.", "Within 0.3 eV of their bottom, the conduction bands have minima at the zone-boundary point k = (0.5, 0, 0.5) (3 valleys). Here k is in the reciprocal axes of the conventional cell. Valleys with a barrier of under 15 meV between them count as one."]}, "run_times": {"this_property": ["r²SCAN+SOC single point with band energies (4 atoms, 196 k-points, bands at 66 k-points): 13 s on 4 vCPUs (Intel Xeon).", "r²SCAN+SOC single point with band energies, 2 runs (4 atoms, 196 k-points): 6 s (bands at 189 k-points) and 21 s (bands at 259 k-points) on 16 vCPUs (Intel Xeon).", "BoltzTraP2, band interpolation and Boltzmann transport (4 atoms, 4 bands, 486 irreducible k-points): 7 s on 4 vCPUs (Intel Xeon).", "BoltzTraP2, band interpolation and search for valleys (4 atoms, 4 bands, 486 irreducible k-points): 4 s on 4 vCPUs (Intel Xeon).", "Together these used 8.8 vCPU-minutes."]}}